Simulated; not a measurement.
{"formula": "C3H10Cl2N2O4", "space_group": "P-1", "property": "electric field gradients and quadrupole couplings", "method": {"name": "r²SCAN+rVV10", "program": "dft", "known_error": "In our tests on 74 crystals, 83 quadrupole couplings of various elements lay typically 10% from the measured ones, and within 25% four times in five, though small ones can be far off."}, "notes": ["The gradients are for atoms at rest. Vzz is the tensor's principal value of largest size. A coupling is the size of eQVzz/h, for the isotope's tabulated quadrupole moment Q (Stone, IAEA, INDC(NDS)-0833, 2021). A site's number counts its element's sites in the structure's order.", "Our tests had no ²H, and no ¹⁴N in a molecule. Where water or a CH₃, NH₃ or NH₄ group turns, a measured coupling is an average, and can be far smaller.", "The remaining notes are on the crystal's structure and ground state.", "In a crystal of molecules, the gap in r²SCAN+rVV10 was typically 35 to 45% narrower than by G₀W₀ in our tests."], "caution": "Some of these results are doubtful; see the notes after them.", "values": {"sites": {"C1": {"Vzz_1e21_V_per_m2": 4.55, "asymmetry": 0.05}, "C2": {"Vzz_1e21_V_per_m2": -4.59, "asymmetry": 0.8}, "C3": {"Vzz_1e21_V_per_m2": 4.54, "asymmetry": 0.08}, "H1": {"Vzz_1e21_V_per_m2": 3.2, "asymmetry": 0.2, "isotope": "2H", "quadrupole_coupling_size_MHz": 0.221, "highest_NQR_line_MHz": 0.177}, "H2": {"Vzz_1e21_V_per_m2": 2.69, "asymmetry": 0.09, "isotope": "2H", "quadrupole_coupling_size_MHz": 0.186, "highest_NQR_line_MHz": 0.143}, "H3": {"Vzz_1e21_V_per_m2": 2.78, "asymmetry": 0.08, "isotope": "2H", "quadrupole_coupling_size_MHz": 0.192, "highest_NQR_line_MHz": 0.148}, "H4": {"Vzz_1e21_V_per_m2": 2.72, "asymmetry": 0.08, "isotope": "2H", "quadrupole_coupling_size_MHz": 0.188, "highest_NQR_line_MHz": 0.145}, "H5": {"Vzz_1e21_V_per_m2": 3.25, "asymmetry": 0.19, "isotope": "2H", "quadrupole_coupling_size_MHz": 0.224, "highest_NQR_line_MHz": 0.179}, "H6": {"Vzz_1e21_V_per_m2": 2.58, "asymmetry": 0.06, "isotope": "2H", "quadrupole_coupling_size_MHz": 0.178, "highest_NQR_line_MHz": 0.136}, "H7": {"Vzz_1e21_V_per_m2": 2.74, "asymmetry": 0.08, "isotope": "2H", "quadrupole_coupling_size_MHz": 0.19, "highest_NQR_line_MHz": 0.146}, "H8": {"Vzz_1e21_V_per_m2": 2.56, "asymmetry": 0.06, "isotope": "2H", "quadrupole_coupling_size_MHz": 0.177, "highest_NQR_line_MHz": 0.135}, "H9": {"Vzz_1e21_V_per_m2": 2.74, "asymmetry": 0.09, "isotope": "2H", "quadrupole_coupling_size_MHz": 0.19, "highest_NQR_line_MHz": 0.146}, "H10": {"Vzz_1e21_V_per_m2": 2.71, "asymmetry": 0.1, "isotope": "2H", "quadrupole_coupling_size_MHz": 0.187, "highest_NQR_line_MHz": 0.145}, "O1": {"Vzz_1e21_V_per_m2": 19.7, "asymmetry": 0.04, "isotope": "17O", "quadrupole_coupling_size_MHz": 12.2, "highest_NQR_line_MHz": 3.66}, "O2": {"Vzz_1e21_V_per_m2": 19.4, "asymmetry": 0.03, "isotope": "17O", "quadrupole_coupling_size_MHz": 12.0, "highest_NQR_line_MHz": 3.6}, "O3": {"Vzz_1e21_V_per_m2": 19.5, "asymmetry": 0.03, "isotope": "17O", "quadrupole_coupling_size_MHz": 12.1, "highest_NQR_line_MHz": 3.62}, "O4": {"Vzz_1e21_V_per_m2": 19.7, "asymmetry": 0.01, "isotope": "17O", "quadrupole_coupling_size_MHz": 12.2, "highest_NQR_line_MHz": 3.65}, "N1": {"Vzz_1e21_V_per_m2": 3.26, "asymmetry": 0.38, "isotope": "14N", "quadrupole_coupling_size_MHz": 1.61, "highest_NQR_line_MHz": 1.36}, "N2": {"Vzz_1e21_V_per_m2": -12.1, "asymmetry": 0.95, "isotope": "14N", "quadrupole_coupling_size_MHz": 6.0, "highest_NQR_line_MHz": 5.92}, "Cl1": {"Vzz_1e21_V_per_m2": 37.0, "asymmetry": 0.09, "Vzz_axis": "towards a neighbouring C", "isotope": "35Cl", "quadrupole_coupling_size_MHz": 73.1, "highest_NQR_line_MHz": 36.6}, "Cl2": {"Vzz_1e21_V_per_m2": 0.61, "asymmetry": 0.66, "Vzz_axis": "at 85° to its shortest bond (to O)", "isotope": "35Cl", "quadrupole_coupling_size_MHz": 1.21, "highest_NQR_line_MHz": 0.649}}}, "structure": {"cell": {"a": 5.922, "b": 7.376, "c": 9.241, "alpha": 93.21, "beta": 101.47, "gamma": 91.25}, "sites": [["C", "2i", 0.1418, 0.1159, 0.3108], ["C", "2i", 0.1462, 0.7522, 0.8843], ["C", "2i", 0.1989, 0.741, 0.6307], ["H", "2i", -0.0056, 0.5375, 0.2958], ["H", "2i", 0.0432, -0.0121, 0.2881], ["H", "2i", 0.1079, 0.7302, 0.5165], ["H", "2i", 0.2225, 0.1372, 0.4269], ["H", "2i", 0.2203, 0.4471, 0.2446], ["H", "2i", 0.2403, 0.8824, 0.9029], ["H", "2i", 0.2691, 0.1212, 0.2411], ["H", "2i", 0.2606, 0.6388, 0.9036], ["H", "2i", 0.2948, 0.8699, 0.6576], ["H", "2i", 0.3116, 0.6272, 0.6537], ["O", "2i", 0.2082, 0.2495, 0.6816], ["O", "2i", 0.4121, 0.7793, 0.3601], ["O", "2i", 0.4858, 0.1042, 0.8529], ["O", "2i", 0.484, 0.5776, 0.1662], ["N", "2i", 0.0206, 0.7334, 0.7249], ["N", "2i", 0.109, 0.4358, 0.3154], ["Cl", "2i", 0.0489, 0.2543, 0.9944], ["Cl", "2i", 0.4515, 0.2488, 0.7518]], "relaxed_in": "r²SCAN+rVV10", "starting_structure": "a measured one from the Crystallography Open Database"}, "ground_state": {"method": "r²SCAN+rVV10", "program": "dft", "energy_above_hull_meV_per_atom": 654, "magnetic_order": "none"}, "notes_on_the_results": {"notes": ["By Löwdin's projections, Cl1's p orbital along the axis of Vzz holds 1.26 electrons, and the two across it 1.95 each on average; Cl2's p orbital along the axis of Vzz holds 1.01 electrons, and the two across it 1.01 each on average. These counts move charge from anions to cations, so they compare only between sites with like neighbours, and to about 0.03 electron. In our tests such counts followed large changes of a gradient, but not always those of about 10%.", "Where the asymmetry is near 1, Vzz's sign and axis say little."]}, "run_times": {"this_property": ["r²SCAN+rVV10 single point with electric field gradients (42 atoms, 96 k-points): 19 s on 16 vCPUs (AMD EPYC).", "r²SCAN+rVV10 single point (42 atoms, 96 k-points): 25 s on 16 vCPUs (AMD EPYC).", "Together these used 12 vCPU-minutes."]}}